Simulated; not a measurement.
{"material": "amorphous C₃₅H₃₄Si₃₁ at 1.958 g/cm³", "nominal_atomic_percent": {"C": 35.0, "H": 34.0, "Si": 31.0}, "how_its_cells_were_made": "Learned potentials (NEPs) cooled 6 melts of about 130 atoms (starting temperature 3400 to 3800 K) at 7.4 to 33 K/ps, at the stated density. Of several coolings of each, the amorphous one of lowest energy was annealed by the learned potential PET-MAD. The amorphous ones were 3 from the NEP fitted to PBEsol. VASP, in r²SCAN+rVV10 without spin, then relaxed each glass's atoms at 0 K. Springs hindered gas molecules from forming while it was hot. The density is an input. So fast a quench leaves far more dangling bonds than a real film has, and the composition may really crystallise or unmix.", "cells": 3, "density": {"method": "It's an input.", "g_per_cm3": 1.96}, "pressure": {"method": "The static pressure at that density, in r²SCAN+rVV10 by our DFT code.", "known_error": "It was within 1.5 GPa of VASP's in 19 films. It depends on the quench, and isn't a prediction of a deposited film's stress.", "gpa": -4.4}, "thermal_conductivity": {"method": "Calculated by the harmonic theory of Allen and Feldman, in r²SCAN+rVV10 without spin, by our plane-wave PAW DFT code. That relaxed each cell's atoms again at its volume, to 0.003 eV/Å, and found its force constants by perturbation theory, at 500 eV and the k-point (¼, ¼, ¼). They were interpolated to 4×4×4 wavevectors, with the long-ranged forces of the Born charges. Those forces are left out in cells 2 and 3, where the filled and empty levels at that k-point, which may be a defect's, lie within 0.5 eV, and the levels there are smeared by 0.05 eV. A mode's diffusivity sums its couplings to the others by the heat flux, and we gave that sum's delta function a Gaussian's standard deviation of 1.7 to 1.8 meV, which is four spacings of the lower half of the modes. The modes have Bose–Einstein statistics, and the structure is frozen at every temperature. Anharmonicity, the long free paths of sound waves, any electrons' heat and a film's interfaces are left out.", "known_error": "It failed its check, and can read far too low. For 17 films of silicon nitride, silicon and carbon at room temperature, it gave a median 0.7 of the measured value, and 0.4 to 1.0 for eight in ten. It told them apart no better than one constant does. Hydrogenated silicon came out at a third of the measured value, and a bulk diamond-like carbon at under a tenth. Three carbon films read 0.8 to 1.5 at room temperature, and 0.4 to 0.9 at 100 K.", "numerical_tests": "In tests on ten networks' cells, more k-points moved the value at 300 K by 1% or less, and the Born charges' forces by up to 3%. Twice the atoms raised silicon's by 11%. VASP's force constants, with our own sum, agreed within about 1% in one cell.", "cautions": ["Some of these results are doubtful; see the notes after them."], "at_300_k_w_per_m_k": 0.737, "its_standard_error_over_the_cells": 0.02, "by_cell_at_300_k_w_per_m_k": {"1": 0.726, "2": 0.769, "3": 0.715}, "thermal_diffusivity_at_300_k_mm2_per_s": 0.422, "by_temperature_w_per_m_k": {"100 K": 0.323, "150 K": 0.479, "200 K": 0.593, "250 K": 0.676, "300 K": 0.737, "400 K": 0.816, "500 K": 0.863, "600 K": 0.892}, "notes_on_the_results": {"cautions": ["In every cell, halving or doubling the Gaussian changes the value at 100 K by 13 to 17%."]}}, "minimum_thermal_conductivity": {"method": "Cahill and Pohl's formula, for comparison, with the speeds of sound from Voigt's averages of VASP's r²SCAN+rVV10 elastic constants. For those a learned potential proposed how the ions follow a strain.", "known_error": "For 17 films, the value at 300 K was a median 0.75 of the measured one, and 0.55 to 1.5 for eight in ten. It told them apart no better than one constant does.", "longitudinal_and_transverse_speeds_km_per_s": [8.0, 5.04], "at_300_k_w_per_m_k": 1.5, "at_high_temperature_w_per_m_k": 2.0}, "thermodynamics": {"method": "Our harmonic sums over the same r²SCAN+rVV10 modes of our DFT code, at constant volume.", "known_error": "They weren't checked against measurements. They leave out anharmonicity, expansion, the glass transition and the configurational entropy.", "heat_capacity_j_per_g_k": {"100 K": 0.212, "150 K": 0.395, "200 K": 0.578, "250 K": 0.746, "300 K": 0.892, "400 K": 1.12, "500 K": 1.27, "600 K": 1.38}, "vibrational_entropy_at_300_k_j_per_k_and_mole_of_atoms": 8.73, "zero_point_energy_mev_per_atom": 159.0}, "vibrations": {"method": "Our sums over the same harmonic r²SCAN+rVV10 modes and Allen–Feldman diffusivities of our DFT code, with the cells pooled. A participation ratio is 1 where all atoms share a mode's energy equally.", "known_error": "They weren't checked against measurements. In four cells of various glasses, VASP's wavenumbers agreed within about 5 cm⁻¹ (root mean square). So small a cell describes the lowest band poorly, and overstates a localised mode's participation ratio.", "columns": ["per cent of the modes", "their mean diffusivity in mm²/s", "per cent of the conductivity at 300 K", "their mean participation ratio at Γ", "per cent of the infrared intensity at Γ, by the Born charges of cell 1"], "by_wavenumber_per_cm": {"0 to 200": [6.9, 1.062, 35.5, 0.27, 0.6], "200 to 400": [20.0, 0.504, 42.7, 0.32, 2.0], "400 to 600": [14.8, 0.259, 12.5, 0.26, 5.7], "600 to 800": [21.6, 0.148, 6.8, 0.25, 48.1], "800 to 1000": [16.7, 0.101, 2.4, 0.13, 31.5], "1000 to 1200": [5.6, 0.025, 0.1, 0.05, 5.3], "1200 to 1400": [2.4, 0.006, 0.0, 0.03, 0.4], "1400 to 1600": [0.7, 0.001, 0.0, 0.02, 0.0], "2000 to 2200": [2.6, 0.003, 0.0, 0.01, 3.4], "2200 to 2400": [0.9, 0.002, 0.0, 0.01, 0.8], "2800 to 3000": [3.2, 0.001, 0.0, 0.01, 1.7], "3000 to 3200": [4.5, 0.001, 0.0, 0.01, 0.5]}}, "notes_on_the_results": {"remarks": ["3 of the 6 melts ended with crystallites or stacked layers, and are left out."]}, "run_times": ["r²SCAN+rVV10 relaxation, perturbation theory with a field and Allen–Feldman sums in our DFT code (130 atoms): 1,004 s on 16 vCPUs (AMD EPYC).", "r²SCAN+rVV10 relaxation, perturbation theory and Allen–Feldman sums in our DFT code, 2 runs (129 to 131 atoms): 747 to 1,061 s each on 16 vCPUs (AMD EPYC)."]}